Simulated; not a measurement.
{"formula": "UIr2Si2", "space_group": "I4/mmm", "property": "magnetic ground state among collinear orders", "method": {"name": "r²SCAN", "program": "dft", "known_error": "On compounds of Ce, Yb and the actinides in our tests, it told rightly whether a magnet has a net moment or is an antiferromagnet in 29 of 41, and gave moments to 30 of 43 that have no magnetic order."}, "notes": ["The moments are spins alone, and a site's is that within a sphere whose radius is about 0.4 of its atom's shortest bond.", "The values with spin–orbit coupling rest on a further run, with no atom moved and the spins started along c. All the others leave it out.", "A partly filled 5f shell has several states in r²SCAN, and a calculation can end in one that is up to 0.1 eV per atom above the lowest, with another gap and another ranking of the magnetic orders. In our tests, r²SCAN's volumes for metals with moments on uranium ran from 4% too small to 7% too large.", "The moments on uranium are the spins alone, without the orbital moment, which opposes the spin and is usually as large or larger. The real moments on uranium, and their order, may be quite different, and in many such metals they vanish.", "The fillings of the 5f orbitals in these states weren't compared, so some of the difference between them may not be a coupling of the spins.", "DFT can miss strong correlation in the 5f bands of uranium, so the real states at the Fermi level may be quite different.", "r²SCAN can give a metal moments that are too large, or that the real one lacks, and can choose the wrong order."], "caution": "Some of these results are doubtful; see the notes after them.", "structure": {"cell": {"a": 4.065, "c": 9.998}, "sites": [["U", "2a", 0, 0, 0], ["Ir", "4d", 0, 0.5, 0.25], ["Si", "4e", 0, 0, 0.3803]], "relaxed_in": "r²SCAN", "starting_structure": "a calculated one from the Materials Project"}, "values": {"magnetic_order": "antiferromagnetic", "kind_of_order_is_decided_in_this_method": true, "net_moment_μB_per_formula_unit": 0.0, "site_moments_μB": {"U": [2.3, -2.3]}, "with_spin_orbit": {"sizes_of_spin_moments_μB": {"U": 2.08}}, "without_it_on_the_same_k_points": {"sizes_of_spin_moments_μB": {"U": 2.29}}, "list_of_orders": [{"order": "the ground state's order (spins opposed in none of the U–U pairs at 4.07 Å and 2/3 at 5.76 Å)", "energy_meV_per_magnetic_atom": -126}, {"order": "spins opposed in all of the U–U pairs at 4.07 Å and 1/3 at 5.76 Å", "energy_meV_per_magnetic_atom": -70}, {"order": "spins opposed in half of the U–U pairs at 4.07 Å and 2/3 at 5.76 Å", "energy_meV_per_magnetic_atom": -27}, {"order": "parallel spins", "energy_meV_per_magnetic_atom": 0}]}, "ground_state": {"method": "r²SCAN", "program": "dft", "energy_above_hull_meV_per_atom": 0}, "notes_on_the_results": {"notes": ["By their coarse meshes of k-points, the list's energies can be several meV off.", "Spins are parallel out to 5.75 Å, and opposed in all of the U–U pairs at 5.77 Å and in 4/5 at 8.14 Å. The spins form alternating (001) layers, 5.0 Å apart.", "This is the lowest state found from five collinear starts. The list's distances and energies, per U, are from rougher runs with fewer k-points, on the structure relaxed from parallel spins. With the two compared states relaxed and with the full k-points, this state lies 129 meV per U below parallel spins. The list leaves out the state without moments, which lies at +644."]}}